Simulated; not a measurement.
{"formula": "ZnTe", "space_group": "F-43m", "property": "sound speeds, the Debye temperature, and rough estimates of the thermal conductivity", "method": {"name": "Christoffel's equation for sound, starting from the crystal as relaxed in rev-vdW-DF2", "program": "VASP 6.6.1", "run_in": "rev-vdW-DF2", "by_quantity": ["Debye temperature, longitudinal speed of sound, transverse speed of sound: rev-vdW-DF2, from the elastic constants"], "in_general": "The elastic constants, from strained cells in the ground state's own method, give the speeds and the Debye temperature. Cahill's model gives the conductivity of a glass, and Slack's formula a rough one for the crystal, with no scattering calculated and the anharmonicity guessed from Poisson's ratio. In our test on 51 measured crystals, with r²SCAN's elastic constants, Slack's was typically off by a factor of 2.6, either way. The ground state's own program gives the stresses. Our own scripts fit the elastic constants to them, and apply the published formulas."}, "values": {"longitudinal_sound_speed_of_a_polycrystal_in_km/s": 3.68, "shear_sound_speed_of_a_polycrystal_in_km/s": 2.0, "Debye_mean_of_the_sound_speeds_in_km/s": 2.21, "highest_sound_speed_in_any_direction_in_km/s": 3.93, "lowest_sound_speed_in_any_direction_in_km/s": 1.61, "acoustic_impedance_of_a_polycrystal_in_MRayl": 20.4, "Debye_temperature_from_the_elastic_constants_in_K": 215, "least_lattice_thermal_conductivity_at_300_K_by_Cahill's_model_in_W/(m_K)": 0.44, "lattice_thermal_conductivity_at_300_K_by_Slack's_formula_in_W/(m_K)": 6.6}, "structure": {"cell": {"a": 6.139}, "sites": [["Zn", "4a", 0, 0, 0], ["Te", "4c", 0.25, 0.25, 0.25]], "relaxed_in": "rev-vdW-DF2", "starting_structure": "a measured one from the Crystallography Open Database"}, "notes_on_the_results": {"notes": ["Sound, from the elastic constants by VASP's rev-vdW-DF2: in a polycrystal 3.68 km/s lengthwise and 2.00 in shear, from a bulk modulus of 45.6 GPa, a shear modulus of 22.2 GPa and a density of 5.54 g/cm³. Its acoustic impedance is 20.4 MRayl.", "The three waves' speeds in km/s are 3.42, 2.32 and 2.32 along a. Over all directions they range from 1.61 to 3.93.", "Debye temperature: 215 K, from a mean speed of 2.21 km/s, which is over the single crystal's directions and weights the slowest waves most.", "Cahill's model gives 0.44 W/(m K) at 300 K for the conductivity that its lattice would have as a glass, which is roughly the least that it could have.", "Slack's formula gives 6.6 W/(m K) at 300 K, for 2 atoms in the primitive cell and a Grüneisen parameter of 1.71, which is only guessed from Poisson's ratio, 0.29. No scattering of phonons was calculated."]}, "run_times": {"this_calculation": ["The learned potential PET-OMat, finite-difference Hessian to precondition DFT's relaxation, 2 runs (2 atoms): 7 s each on 4 vCPUs (AMD EPYC).", "VASP, rev-vdW-DF2 relaxation in a fixed cell for the elastic constants, 2 runs (2 atoms, 7×7×7 k-mesh, 2 steps): 20 to 26 s each on 16 vCPUs (AMD EPYC).", "Together these used 13 vCPU-minutes."]}}